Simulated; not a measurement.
{"material": "A free film of rock salt (Fm-3m) GaN with (110) faces, 5 layers of cations thick, at its crystal's own lattice, bare", "series": ["A free film of rock salt (Fm-3m) GaN with (110) faces, at its crystal's own lattice, bare. What changes is the thickness.", "A free film of a compound in the phase rock salt (Fm-3m) with (110) faces, 5 layers of cations thick, at its crystal's own lattice, bare. What changes is the compound."], "method": "Plane-wave PAW DFT in VASP 6.6.1, with static nuclei and a 600 eV cutoff, on a neutral periodic film of Ga5N5 with 14 Å of vacuum and a dipole correction. It was cut from the crystal's r²SCAN+rVV10 structure (indexed on a cell of 4.218, 4.218 and 4.218 Å at 90.0°, 90.0° and 90.0°), with a face of 2.982 × 4.218 Å at 90.0°. Energies are on a 5×3 k-mesh that is shifted off Γ. Levels are on a 6×4 one with Γ, which can miss a band's edge, and so are HSE06's energies, as differences from r²SCAN+rVV10's. One-shot HSE06 is HSE06's energy and levels on r²SCAN+rVV10's orbitals, without self-consistency. There is no vibrational energy, substrate or electrode. The learned potential PET-MAD, with an electrostatic term of ours, relaxed 165 arrangements of a face on 1 cut between the layers of cations, with the inside held, and then 20 whole films. It also relaxed 3 starts made from the forms that like films take at another thickness or strain, in a smaller cell or in a like compound. With steps from PET-MAD, r²SCAN+rVV10 relaxed 3 structures, and this is the lowest that keeps the phase. The others ended -1.41 and -3.00 eV from it. No larger cell was searched, and no other phase unless this film or a like one fell into it. Every atom was free, with no symmetry. The other functionals' values are single points on that structure and on its crystal's. By our own marks, a film keeps its phase if at most a twentieth of its middle layers' bonds break, as few are new, and as vectors they lie within 0.35 Å of the crystal's on average. A bond that moves by over 1.2 Å counts as broken.", "known_errors": ["r²SCAN+rVV10's bare surface energies, as means over Wulff shapes, against 17 measured on oxides, nearly all by calorimetry on powders: 28% off on average (our mark is 25%), and 7 are too large in size; the changes between them are 79% off (mark 50%), and 37 of 49 go the right way. This missed our marks. The measurements disagree too: monoclinic ZrO2 has 3.45 J/m² by its heat of solution (Radha et al., 2009), and 1.93 by that of adsorbing water (Drazin and Castro, 2015).", "r²SCAN+rVV10's shifts of the outer atoms, against 18 from diffraction on TiO2, Al2O3, MgO and ZnO: 64% off on average (our mark is 40%), and 12 are too large in size; 16 of 18 have the right sign. This missed our marks.", "The crystals' ionisation energies in HSE06, one-shot or self-consistent, against 9 from photoemission on oxides and GaN: 7% off on average (our mark is 10%), and 3 are too large in size; the changes between them are 71% off (mark 50%), and 24 of 27 go the right way. This missed our marks.", "A search with twice the effort, from another seed, found a lower form, by over 0.02 J/m², in 0 of 40 bare films that keep their phase. The largest gain was 0.00 J/m², or 0% of their mean surface energy.", "The records give the forms so found, but a film with no such start may have missed as much.", "In PBEsol, Quantum ESPRESSO's energies for each area differ from VASP's by 1.1% on average, in 82 of our bare films.", "On average over the 22 of our bare GaN films that had both, one-shot HSE06 differs from self-consistent HSE06 by 0.2% in the energy for each area, +0.15 eV (+2.4%) in the ionisation energy and -0.00 eV (-0.1%) in the gap."], "doubts": ["Some of these results are doubtful; see the notes after them."], "thickness_at_the_crystal's_density_nm": 0.75, "r²SCAN+rVV10_phase": "Of the 18 bonds that its middle has as cut, it has broken 0, and it has made 0 new. As vectors they lie 0.07 Å from the crystal's. The coordination there is 6.0. So it keeps its phase. It is only metastable, as another film that was found lies 3.00 eV a cell (600 meV per cation) lower in r²SCAN+rVV10, at the same lattice. Of the 18 bonds that that one's middle has as cut, it has broken 18, and it has made 3 new. As vectors they lie 1.80 Å from the crystal's. The coordination there is 4.0. So it has left its phase, as it was cut. Of the compound's crystals that we calculated, each turned and strained to fit, the nearest to its middle is zinc blende (F-43m), with the atoms a root-mean-square 0.10 Å off, and the next is rock salt (Fm-3m), at 1.04 Å.", "energies": {"about": "The film's energy over that of its crystal, for the area of its two faces, so it's their mean.", "surface_energy_J_per_m2": {"r²SCAN+rVV10": 2.466, "r²SCAN": 2.163, "PBEsol": 2.04, "LDA": 2.23, "one-shot HSE06": 2.23, "HSE06": 2.208, "spread_as_percent_of_the_main_value": 17}, "the_compound's_usual_phase": "wurtzite (P6₃mc)", "the_film's_energy_over_that_phase's_crystal_meV_per_cation": {"r²SCAN+rVV10": 1642.3, "r²SCAN": 1608.7, "PBEsol": 1513.9, "LDA": 1572.7, "one-shot HSE06": 1672.0, "HSE06": 1661.2}, "its_own_crystal's_part_of_that_meV_per_cation": {"r²SCAN+rVV10": 867.8, "r²SCAN": 929.5, "PBEsol": 873.2, "LDA": 872.5, "one-shot HSE06": 971.7, "HSE06": 967.8}}, "r²SCAN+rVV10_stress": {"about": "The film's stress beyond its crystal's, as the mean of its two faces. It's positive where a face would shrink, and x is along the cell's first axis.", "surface_stress_N_per_m": {"xx": -4.48, "yy": 8.15, "xy": 0.04}}, "levels_eV": {"the_top's_vacuum_over_the_bottom's": {"r²SCAN+rVV10": 0.01, "r²SCAN": 0.01, "PBEsol": 0.01, "LDA": 0.01}, "a_triplet's_energy_over_this_state_in_r²SCAN+rVV10": "about 1.2. "}, "r²SCAN+rVV10_structure": {"about": "Coordinations are Hoppe's effective ones, with their weighted bond lengths. An anion's charge is Bader's, with its hydrogens'. A face's anions are those down to 1.2 Å under its outer layer of cations.", "space_group_within_0.05_A": "Pmm2", "its_cut_leaves_two_like_faces": true, "the_crystal": {"coordination": 6.0, "bond_A": 2.109, "bader_charge_e": 1.74, "anions": ["1 N on 6 cations at 2.11 Å, -1.74 e"]}, "layers_of_cations_from_the_top": {"coordination": [3.9, 5.7, 6.0, 5.7, 3.9], "bond_A": [2.065, 2.073, 2.125, 2.073, 2.065], "bader_charge_e": [1.42, 1.7, 1.72, 1.7, 1.42]}, "spacings_between_them_A": [1.336, 1.568, 1.569, 1.335], "their_changes_from_the_crystal's_percent": [-10.4, 5.2, 5.2, -10.5], "each_face's_anions_and_any_foreign_ones_inside": {"top": ["1 N on 4 cations at 2.05 Å, -1.44 e"], "bottom": ["1 N on 4 cations at 2.05 Å, -1.44 e"]}, "cell_A": [[2.982, 0.0, 0.0], [0.0, 4.218, 0.0], [0.0, 0.0, 19.8]], "fractional_positions": {"Ga": "0.5000 0.4988 0.6467; 0.0021 0.9988 0.5792; 0.4992 0.4989 0.5000; 0.0030 0.9988 0.4208; 0.5009 0.4988 0.3533", "N": "0.5026 0.9987 0.6461; 0.9982 0.4986 0.5771; 0.4884 0.9986 0.5000; 0.9990 0.4986 0.4230; 0.5037 0.9987 0.3539"}}, "notes_on_the_results": {"doubts": ["The gap of the film is closed in r²SCAN+rVV10, so electrons may have moved between its faces or into empty states. Its k-mesh is then too coarse, so its energies and the vacuum's step are unsure, and no band edge is given.", "Any faces with which it leaves its phase are passed over, so its faces needn't be those that it has at other thicknesses.", "No barrier towards the lower film was calculated, so this one may only rest on a shoulder on the way there."]}, "run_times": ["a crystal's r²SCAN+rVV10 relaxation in VASP, with steps from PET-MAD, 4 runs (2 to 4 atoms): 209 to 715 s each on 8 vCPUs (AMD EPYC).", "a search of the faces with the learned potential PET-MAD, 2 runs (10 atoms): 71 to 91 s each on 16 vCPUs (AMD EPYC, Intel Xeon).", "a film's r²SCAN+rVV10 relaxation in VASP, with steps from PET-MAD, 3 runs (10 atoms): 248 to 1,316 s each on 8 vCPUs (AMD EPYC, Intel Xeon).", "relaxations with the learned potential PET-MAD (10 atoms): 29 s on 8 vCPUs (Intel Xeon).", "a film's single points in VASP, in r²SCAN+rVV10, r²SCAN, PBEsol and the LDA, with Bader's charges by critic2 (10 atoms): 845 s on 8 vCPUs (AMD EPYC).", "a film's r²SCAN+rVV10 single point in VASP, as a triplet (10 atoms): 327 s on 8 vCPUs (AMD EPYC).", "a film's one-shot HSE06 single point in VASP, after one in r²SCAN+rVV10 (10 atoms): 519 s on 8 vCPUs (Intel Xeon).", "a film's HSE06 single point in VASP, after one in r²SCAN+rVV10 (10 atoms): 1,469 s on 16 vCPUs (Intel Xeon).", "a crystal's single points in VASP, in r²SCAN+rVV10, r²SCAN, PBEsol and the LDA, with Bader's charges by critic2, 3 runs (2 to 4 atoms): 116 to 286 s each on 8 vCPUs (AMD EPYC).", "a crystal's one-shot HSE06 single point in VASP, after one in r²SCAN+rVV10, 3 runs (2 to 4 atoms): 186 to 320 s each on 8 vCPUs (AMD EPYC, Intel Xeon).", "a crystal's HSE06 single point in VASP, after one in r²SCAN+rVV10 (2 atoms): 2,273 s on 16 vCPUs (AMD EPYC).", "a crystal's HSE06 single point in VASP, after one in r²SCAN+rVV10, 2 runs (2 to 4 atoms): 1,223 to 1,666 s each on 32 vCPUs (AMD EPYC, Intel Xeon).", "a crystal's r²SCAN+rVV10 relaxation in VASP, with steps from PET-MAD (8 atoms): 533 s on 16 vCPUs (AMD EPYC)."]}